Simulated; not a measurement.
{"formula": "C2H3F2NO", "space_group": "P2_1/c", "property": "spin–orbit splittings at the band edges", "method": {"name": "r²SCAN with spin–orbit coupling", "program": "dft", "known_error": "In our tests on 11 semiconductors with no atom heavier than tellurium, r²SCAN's split-off energies were typically 5% under the measured ones (in Carrier and Wei, arXiv:cond-mat/0403409), while its gaps are usually too narrow, and its spin splittings have had only one test against measurement (Sakano et al., arXiv:1205.3005)."}, "notes": ["The bands, and so the gap, were made self-consistent with spin–orbit coupling, with no atom moved.", "The crystal has an inversion, which with time reversal keeps every level twofold, so no band's spins are split.", "Coordinates of k are in the reciprocal axes of the conventional cell.", "The remaining notes are on the crystal's structure and ground state.", "In a crystal of molecules, the gap in r²SCAN+rVV10 was typically 35 to 45% narrower than by G₀W₀ in our tests."], "structure": {"cell": {"a": 5.107, "b": 11.815, "c": 6.997, "beta": 130.69}, "sites": [["C", "4e", 0.1095, 0.1802, 0.4605], ["C", "4e", 0.2659, 0.1018, 0.6862], ["H", "4e", 0.1603, 0.2309, 0.0145], ["H", "4e", 0.3031, 0.5132, 0.5477], ["H", "4e", 0.3041, 0.5784, 0.7746], ["O", "4e", 0.1022, 0.0824, 0.7568], ["N", "4e", 0.4208, 0.5639, 0.7025], ["F", "4e", 0.2376, 0.6644, 0.2136], ["F", "4e", 0.2439, 0.1552, 0.3486]], "relaxed_in": "r²SCAN+rVV10", "starting_structure": "a measured one from the Crystallography Open Database"}, "values": {"r²SCAN_gap_without_the_coupling_eV": 4.87, "r²SCAN_gap_with_the_coupling_eV": 4.87, "valence_top_at": "near k = (0.25, 0, 0.21)", "conduction_bottom_at": "Γ", "valence_spin_splitting_meV": 0, "valence_spin_splitting_coefficient_α_eV_Å": 0, "conduction_spin_splitting_meV": 0, "conduction_spin_splitting_coefficient_α_eV_Å": 0}, "ground_state": {"method": "r²SCAN+rVV10", "program": "dft", "energy_above_hull_meV_per_atom": 193, "magnetic_order": "none"}, "notes_on_the_results": {"notes": ["Without the coupling, neither edge is a threefold level that lies clear of the other bands, so no split-off energy is given.", "The remaining notes are on the crystal's structure and ground state.", "Its volume ends 12% smaller and its cell's b ends 8% shorter than in the measured structure from which it began. The calculation leaves out thermal and zero-point expansion."]}, "run_times": {"this_property": ["r²SCAN single point (36 atoms, 30 k-points): 20 s on 4 vCPUs (Intel Xeon).", "r²SCAN single point (36 atoms, 112 k-points): 7 s on 16 vCPUs (AMD EPYC).", "r²SCAN single point with band energies, 2 runs (36 atoms, 30 k-points): 6 s (bands at 30 k-points) and 17 s (bands at 95 k-points) on 16 vCPUs (AMD EPYC).", "r²SCAN+SOC single point with band energies (36 atoms, 30 k-points, with a search for the band edges over many further k-points): 12 s on 16 vCPUs (AMD EPYC).", "Together these used 13 vCPU-minutes."]}}